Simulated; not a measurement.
{"formula": "BaSrNi4V4O16", "space_group": "I-4c2", "property": "effective masses", "method": {"name": "r²SCAN+U without spin–orbit coupling or phonons, as the bare bands' conductivity masses, averaged over each edge's carriers at 300 K", "program": "The DFT code and BoltzTraP2 26.3.1"}, "notes": ["A carrier's mass is the harmonic mean over directions.", "The distance to the next band is the least at one k-point, among the states within 0.1 eV of the edge.", "The moments are held in their order, which a real crystal may have lost at 300 K. Another order, even of nearly the same energy, can halve or double a heavy mass.", "These masses can depend strongly on the U, and with the same U two codes differed by a quarter in one of our tests. Real carriers in such a crystal may hop as small polarons, which are left out.", "Coordinates of k are in the reciprocal axes of the conventional cell.", "The remaining notes are on the crystal's structure and ground state.", "In our tests on oxides of divalent Mn or Ni, the gap in r²SCAN with a U was mostly too narrow, by up to 1.8 eV.", "r²SCAN+U can choose the wrong magnetic order, or give one to a crystal that really has none."], "caution": "Some of these results are doubtful; see the notes after them.", "values": {"electron_mass_mₑ": 8.0, "electron_masses_by_direction_mₑ": {"in the ab plane": 6.2, "along c": 19}, "electron_density_of_states_mass_mₑ": 10, "effective_density_of_conduction_states_at_300_K_per_cm3": 7.9e+20, "conduction_bottom_at": "near k = (0.21, 0.21, 0)", "distance_to_the_next_conduction_band_of_its_spin_eV": 0.0, "hole_mass_mₑ": 15, "hole_masses_by_direction_mₑ": {"in the ab plane": 15, "along c": 16}, "hole_density_of_states_mass_mₑ": 11, "effective_density_of_valence_states_at_300_K_per_cm3": 9.7e+20, "valence_top_at": "Γ", "distance_to_the_next_valence_band_of_its_spin_eV": 0.0}, "structure": {"cell": {"a": 12.274, "c": 8.327}, "sites": [["Ba", "4b", 0, 0, 0], ["Sr", "4c", 0, 0.5, 0.25], ["Ni", "8e", 0.169, 0.169, 0.25], ["Ni", "8h", 0.168, 0.668, 0], ["V", "16i", 0.0798, 0.2524, 0.8744], ["O", "16i", 0.0023, 0.342, 0.472], ["O", "16i", 0.0029, 0.1645, 0.2748], ["O", "16i", 0.1592, 0.327, 0.7415], ["O", "16i", 0.1591, 0.1766, 0.0068]], "relaxed_in": "r²SCAN+U (U = 2.4 eV on Ni and 1 eV on V)", "starting_structure": "a calculated one from the Materials Project"}, "ground_state": {"method": "r²SCAN+U", "program": "dft", "energy_above_hull_meV_per_atom": 0, "magnetic_order": "antiferromagnetic"}, "notes_on_the_results": {"notes": ["The conduction band comes within 0.02 eV of its bottom at Γ too."], "on_the_method": {"known_error": "We have no test on magnets or on bands as narrow as its electrons' and holes', whose masses depend strongly on the functional and the U, and whose real carriers often hop as small polarons."}}, "run_times": {"this_property": ["r²SCAN+U single point with band energies, 9 runs (52 atoms, 81 k-points, spin-polarised): from 68 s (bands at 2 k-points) to 7.3 min (bands at 160 k-points) on 16 vCPUs (AMD EPYC), summing to 45 min.", "BoltzTraP2, band interpolation and Boltzmann transport (52 atoms, 48 bands, 388 irreducible k-points): 9 s on 4 vCPUs (AMD EPYC).", "Together these used 12 vCPU-hours."]}}